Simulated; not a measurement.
{"what": "The least recoil energy that knocks Si(OH₂) off a surface, as in sputtering and in the ion step of plasma atomic layer etching", "surface": "α-cristobalite SiO₂(101) with 4.9 single silanols per nm², then modified (added HCl: 2 in the cell, or 1.2 per nm²)", "kick": "It's given to the group Si(OH₂), led by its Si, along the outward normal. All its atoms get the same velocity, whereas a real collision usually hits one. Of a recoil of the Si alone, only 61% would be the motion of the group as a whole, so its threshold could be quite different.", "series": "Other records change the material, its ending, the modifier, its coverage, the kicked atoms or the angle.", "method": "Born–Oppenheimer molecular dynamics in plane-wave PAW DFT, with r²SCAN in VASP, a cutoff of 400 eV and no dipole correction. It has Γ alone, Gaussian smearing of 0.08 eV, whose free energy it follows, and the PAW files Cl, H, O and Si.", "search": "The kicked atoms are given one common velocity, and the rest start still, at 0 K. Velocity Verlet moves them on VASP's forces, with no thermostat and a time step that keeps each move under about 0.1 Å. As bonds stretch, the electrons are solved again from spin-polarised starts, and a lower state is taken. A trial near the threshold then goes back to about where that state became the lower. The energy that it still gains is added to the outward motion of the kicked atoms and their ligands. A trial ends once the leading atom has turned back, or has come clear, with whatever it carries, by 2.5 Å more than the covalent radii's sum and at least 4 Å, or by 0.8 Å less once it's over the whole slab and pulled by under 0.2 eV/Å. One that does neither in 1.6 ps or 700 steps, or that nears the slab's next image, counts as not leaving. One that is clear counts as leaving if it has energy to spare. That is its kinetic energy along the normal, less the binding that remains and the numerical drift of the total energy, of which a hot molecule, or one with atoms that weren't kicked, is charged only its rise's share. The binding comes from the slab and the fragment calculated apart, each neutral and as it stands. Kicks are tried until one that takes it off and one that doesn't lie within 6%. That assumes that a stronger kick never does less, which can fail where the atom runs into others or can take them with it. Where that seemed likely, a weaker kick was tried too.", "limits": "This is one site and one direction, and counts only the first flight. What leaves is taken to be neutral, and the electrons stay in their lowest state that was found. Their total spin is free to change, which a real flight may be too quick for, and would then cost more. There are no vibrations, which would spread the threshold, and no spin–orbit coupling, which would lower it for a heavy open-shell atom. It isn't the ion energy at which sputtering begins, since an ion passes on only part of its energy, and that has to be turned outwards.", "check_against_measurements": "Three thresholds in r²SCAN were checked against electron-beam damage. A threshold's largest part is the energy to free an atom, which was checked by 24 elements' cohesive energies, without zero-point or spin–orbit terms. In r²SCAN those are a mean of 0.36 eV (6%) off, and the differences between elements 0.51 eV (25%), of which 94% have the right sign. The three thresholds meet the marks that were set beforehand, and those differences miss theirs, of 20%. Neither check has a surface of this sort, so it's unchecked.", "slab": "Cl₂H₁₈O₆₄Si₃₂, over 163 Å². The slab was cut from the bulk crystal, with two sheets of tetrahedra. Its lowest layers are held at the bulk's places, and their cut bonds are capped with H. Its top was annealed with the learned potential PET-MAD-S 1.6, and r²SCAN+rVV10 then chose among several forms. The modified layer is the lowest, in r²SCAN+rVV10 in our DFT code, of those that learned potentials proposed after 3,948 trial structures. A plasma leaves a layer that is less ordered, and often thicker. Its lattice is r²SCAN+rVV10's, from our DFT code. Its free atoms were relaxed in r²SCAN in VASP, to a largest force of 0.04 eV/Å.", "threshold_in_r²SCAN": {"eV": 22.4, "between_eV": [21.75, 22.95], "found": "as the middle of those two kicks, to within 2.7%", "the_Si_leaves_just_above_it_as": "SiClO(OH)"}, "the_kicked_atoms": {"about": "In r²SCAN, before the kick. Bonds are judged by distance, up to 1.25 times the covalent radii's sum, but none is counted between a compound's cations, and only one for an H on a non-metal. Bader's charges scatter by about 0.1 e between like atoms.", "kicked_mass_Da": 46.1, "depth_of_the_Si_under_the_highest_atom_Å": 2.91, "bonds_to_the_rest_Å": {"Si–O": [1.6, 1.6, 1.61]}, "bonds_within_the_group_Å": {"Si–O": [1.65], "O–H": [1.07, 1.18]}, "in_the_way": "Going straight, a kicked H would pass 1.53 Å from Cl 110. They're 1.74 Å apart at rest, and their covalent radii sum to 1.33. That atom is carried off too.", "Bader_charges_e": {"the_kicked_Si": 3.23, "the_whole_group": 3.09, "mean_of_the_atoms_that_hold_it": {"O": -1.62}}, "the_slab's_gap_on_these_k_points_eV": 5.56}, "frozen_removal_energy": {"about": "The energy to take the kicked atoms far away with every atom frozen, theirs and the slab's, as single points on the r²SCAN structure. The slab and the free atoms are each neutral, and each the lowest that a few starting spins led to. The other methods start from r²SCAN's electronic states, and only rVV10 has long-range dispersion. Nothing relaxes, so it's more than a desorption energy.", "eV": {"r²SCAN": 22.3, "r²SCAN+rVV10": 22.54, "PBEsol": 22.36, "RPBE": 20.2, "HSE06": 22.49}, "the_methods": "agree that it costs energy", "spread_eV": 2.33, "spread_%_of_r²SCAN's": 10.5, "moments_in_r²SCAN_μB": {"free Si(OH₂)": 2, "the slab that is left": 4.0}}, "trials_in_r²SCAN": [{"kick_eV": 18.49, "outcome": "the Si turned back", "after_fs": 65, "steps_calculated": 51, "highest_rise_of_the_group's_centre_Å": 1.84, "drift_of_the_total_energy_%_of_the_kick": 1.1}, {"kick_eV": 20.62, "outcome": "the Si turned back", "after_fs": 70, "steps_calculated": 61, "highest_rise_of_the_group's_centre_Å": 2.19, "gained_by_changes_of_spin_state_eV": 0.01, "drift_of_the_total_energy_%_of_the_kick": 1.2}, {"kick_eV": 21.75, "outcome": "the Si turned back", "kicked_atoms_that_the_Si_left_behind": ["H"], "after_fs": 115, "steps_calculated": 112, "highest_rise_of_the_group's_centre_Å": 2.73, "gained_by_changes_of_spin_state_eV": 0.02, "drift_of_the_total_energy_%_of_the_kick": 2.0}, {"kick_eV": 22.95, "outcome": "SiClO(OH) leaves", "kicked_atoms_that_the_Si_left_behind": ["H"], "after_fs": 310, "steps_calculated": 381, "highest_rise_of_the_group's_centre_Å": 4.88, "binding_that_remains_eV": 0.03, "spare_eV": 0.25, "gained_by_changes_of_spin_state_eV": 0.01, "drift_of_the_total_energy_%_of_the_kick": 3.2}, {"kick_eV": 24.21, "outcome": "SiClO(OH) leaves", "kicked_atoms_that_the_Si_left_behind": ["H"], "after_fs": 253, "steps_calculated": 293, "highest_rise_of_the_group's_centre_Å": 5.8, "kinetic_energy_along_the_normal_eV": 0.61, "binding_that_remains_eV": 0.13, "spare_eV": 0.36, "gained_by_changes_of_spin_state_eV": 0.02, "drift_of_the_total_energy_%_of_the_kick": 2.1}, {"kick_eV": 25.54, "outcome": "SiClO(OH) leaves", "kicked_atoms_that_the_Si_left_behind": ["H"], "after_fs": 207, "steps_calculated": 246, "highest_rise_of_the_group's_centre_Å": 5.64, "kinetic_energy_along_the_normal_eV": 1.12, "binding_that_remains_eV": 0.03, "spare_eV": 0.97, "gained_by_changes_of_spin_state_eV": 0.04, "drift_of_the_total_energy_%_of_the_kick": 1.8}, {"kick_eV": 31.52, "outcome": "Si(OH) leaves", "kicked_atoms_that_the_Si_left_behind": ["H"], "after_fs": 110, "steps_calculated": 154, "highest_rise_of_the_group's_centre_Å": 7.9, "kinetic_energy_along_the_normal_eV": 8.18, "binding_that_remains_eV": 0.39, "spare_eV": 7.62, "gained_by_changes_of_spin_state_eV": 0.02, "drift_of_the_total_energy_%_of_the_kick": 1.0}], "the_slowest_flight_that_left": {"about": "In r²SCAN, after the kick of 22.95 eV. The rise, the kinetic energy and the pull are along the normal, for the centre of mass of the kicked atoms with any ligands that hung on them, less any that have broken away. Their moment is that within the PAW spheres, which hold only part of it.", "columns": ["fs", "rise_Å", "kinetic_energy_eV", "the_cell's_potential_energy_eV", "pull_back_eV_per_Å", "moment_μB"], "rows": [[5.49, 0.52, 19.66, 3.09, 10.92, 0.0], [11.37, 1.01, 13.64, 7.98, 12.62, 0.0], [19.24, 1.53, 7.47, 12.22, 11.15, 0.0], [30.4, 2.05, 3.55, 14.72, 6.2, 0.46], [46.1, 2.51, 1.29, 16.97, 1.91, 0.39], [71.32, 3.01, 0.35, 18.28, 2.22, 0.29], [110.65, 3.5, 0.08, 16.4, 0.91, 0.32], [184.82, 4.0, 0.13, 16.93, 1.61, 0.31], [261.29, 4.5, 0.11, 14.94, 0.92, 0.0]], "hardest_pull_eV_per_Å": 12.8, "at_a_rise_of_Å": 0.93, "as_SiClO(OH)_comes_clear": {"angle_from_the_normal_deg": 46, "kinetic_energy_of_its_sideways_motion_eV": 0.42, "kinetic_energy_of_its_rotation_and_vibration_eV": 3.33, "kinetic_energy_of_the_slab_eV": 5.76, "largest_move_of_an_atom_of_the_slab_Å": 5.3}}, "tests_of_the_method": {"The frozen removal energy in r²SCAN on a shifted 2×2 mesh": {"eV": 22.3, "difference_eV": 0.0, "difference_%": 0.0}}, "structure": {"about": "In Å, with atoms counted from 0.", "cell": [[12.857, 0.0, 0.0], [-2.052, 12.692, 0.0], [0.0, 0.0, 23.7]], "symbols": ["O", "O", "O", "O", "Si", "Si", "Si", "Si", "O", "O", "O", "O", "Si", "Si", "Si", "Si", "O", "O", "O", "O", "O", "O", "O", "O", "Si", "Si", "Si", "Si", "O", "O", "O", "O", "H", "H", "H", "H", "H", "H", "H", "H", "Si", "Si", "Si", "Si", "O", "O", "O", "O", "O", "O", "O", "O", "O", "O", "O", "O", "O", "O", "O", "O", "Si", "Si", "Si", "Si", "O", "O", "O", "O", "Si", "Si", "Si", "Si", "O", "O", "O", "O", "O", "O", "O", "O", "Si", "Si", "Si", "Si", "O", "O", "O", "O", "Si", "Si", "Si", "Si", "O", "O", "O", "O", "O", "O", "O", "O", "O", "O", "O", "O", "H", "Cl", "H", "H", "H", "H", "Cl", "H", "H", "H", "H", "H"], "positions": [[7.535, 10.621, 3.332], [5.86, 1.102, 3.332], [11.262, 7.448, 3.332], [2.133, 4.275, 3.332], [8.264, 12.061, 3.355], [6.589, 2.542, 3.355], [-0.866, 8.888, 3.355], [2.862, 5.715, 3.355], [9.266, 0.518, 3.774], [5.539, 3.691, 3.774], [10.942, 10.037, 3.774], [1.812, 6.864, 3.774], [3.929, 9.813, 3.843], [2.254, 0.294, 3.843], [7.656, 6.64, 3.843], [11.383, 3.467, 3.843], [5.402, 9.162, 3.898], [1.675, 12.335, 3.898], [9.129, 5.989, 3.898], [0.0, 2.816, 3.898], [4.058, 11.358, 4.29], [2.383, 1.84, 4.29], [7.785, 8.186, 4.29], [11.512, 5.013, 4.29], [6.907, 9.536, 4.345], [5.232, 0.017, 4.345], [10.634, 6.363, 4.345], [1.505, 3.19, 4.345], [9.48, 12.096, 4.414], [7.806, 2.577, 4.414], [0.351, 8.923, 4.414], [4.078, 5.75, 4.414], [8.755, 12.333, 2.0], [7.08, 2.814, 2.0], [-0.375, 9.16, 2.0], [3.353, 5.987, 2.0], [3.405, 9.703, 2.474], [1.73, 0.184, 2.474], [7.132, 6.53, 2.474], [10.859, 3.357, 2.474], [9.103, 1.717, 4.854], [5.375, 4.893, 4.847], [10.785, 11.24, 4.851], [1.648, 8.064, 4.845], [2.953, 9.016, 4.862], [-0.777, 12.201, 4.86], [6.683, 5.844, 4.865], [10.402, 2.68, 4.864], [6.921, 10.14, 5.842], [5.266, 0.681, 5.816], [10.619, 6.95, 5.851], [1.519, 3.83, 5.836], [8.934, 1.128, 6.349], [5.176, 4.313, 6.34], [10.66, 10.654, 6.353], [1.432, 7.462, 6.324], [5.745, 8.491, 7.52], [1.97, 11.648, 7.304], [9.388, 5.388, 7.6], [0.177, 2.179, 7.329], [6.41, 9.944, 7.362], [4.731, 0.401, 7.31], [10.146, 6.797, 7.379], [0.966, 3.582, 7.331], [5.37, 11.111, 7.739], [3.666, 1.548, 7.73], [9.146, 7.992, 7.783], [-0.027, 4.767, 7.8], [9.515, 1.278, 7.855], [5.784, 4.479, 7.829], [11.283, 10.87, 7.839], [2.136, 7.64, 7.773], [10.995, 0.652, 7.973], [7.256, 3.808, 7.89], [-0.115, 10.214, 7.999], [3.598, 6.968, 7.747], [2.285, 9.196, 8.148], [-1.465, 12.437, 8.197], [5.946, 6.013, 8.275], [9.645, 2.846, 8.25], [5.028, 7.348, 8.418], [1.426, 10.545, 8.362], [8.74, 4.162, 8.405], [12.509, 1.05, 8.365], [7.679, 10.087, 8.366], [5.944, 0.485, 8.365], [11.424, 6.902, 8.361], [2.188, 3.585, 8.398], [5.148, 12.279, 8.85], [3.502, 2.743, 8.797], [8.959, 9.228, 8.805], [-0.163, 6.016, 8.817], [8.52, 0.533, 8.88], [4.803, 3.687, 8.846], [10.283, 10.132, 8.872], [1.189, 6.882, 8.848], [4.767, 7.755, 9.938], [1.532, 11.088, 9.879], [8.694, 4.607, 9.993], [-0.288, 1.611, 9.886], [4.737, 11.698, 10.291], [-0.977, -6.011, 11.164], [8.699, 8.626, 10.316], [-0.565, 5.577, 10.342], [5.317, 11.063, 10.773], [3.207, 1.996, 10.667], [7.865, 8.986, 10.889], [2.41, 11.225, 10.265], [0.516, 1.453, 10.395], [-0.021, -6.141, 10.99], [6.447, 9.561, 11.715], [0.038, 5.036, 10.864], [5.33, 8.317, 10.518], [-1.428, -6.799, 10.756], [8.348, 3.957, 10.617], [-1.514, -4.984, 10.751]], "held_atoms": [0, 1, 2, 3, 4, 5, 6, 7, 8, 9, 10, 11, 12, 13, 14, 15, 16, 17, 18, 19, 20, 21, 22, 23, 24, 25, 26, 27, 28, 29, 30, 31, 32, 33, 34, 35, 36, 37, 38, 39], "kicked_atoms": [90, 102, 106, 115], "direction_of_the_kick": [0, 0, 1], "moves_of_over_0.2_Å_by_the_end_of_the_trial_at_22.95_eV": {"O 49": [-0.15, -0.24, 0.1], "O 50": [0.3, -0.17, -0.08], "O 54": [-0.23, 0.26, -0.14], "O 56": [0.21, 0.58, 0.7], "O 57": [-0.32, -0.23, 0.2], "O 58": [-0.12, 0.8, 0.31], "O 59": [0.06, -0.6, -0.4], "Si 60": [0.72, 0.06, 0.2], "Si 61": [0.14, -0.53, 0.14], "Si 62": [0.41, 0.26, -0.07], "Si 63": [0.08, -0.58, -0.07], "O 64": [1.38, 0.37, 0.35], "O 65": [0.71, -0.4, 0.64], "O 66": [1.36, 0.61, -0.33], "O 67": [0.14, -0.71, 0.26], "Si 68": [-0.11, 0.49, -0.07], "Si 69": [-0.21, 0.39, 0.05], "Si 70": [-0.9, -0.56, -0.12], "Si 71": [-0.27, 0.1, 0.03], "O 72": [-0.13, 0.74, 0.31], "O 73": [-0.12, 0.69, 0.25], "O 74": [-0.67, 0.2, -0.23], "O 75": [-0.14, 1.11, 0.21], "O 76": [-1.16, -0.23, 0.43], "O 77": [-1.16, -0.59, 0.3], "O 78": [-0.59, 0.37, 0.17], "O 79": [-0.14, 0.57, -0.27], "Si 80": [-0.17, 0.57, 0.35], "Si 81": [-0.81, -0.02, 0.13], "Si 82": [-0.07, 0.58, 0.04], "Si 83": [-0.13, -0.29, -0.15], "O 84": [1.05, -0.14, -0.32], "O 85": [0.26, -1.29, -0.28], "O 86": [0.34, -0.62, -0.34], "O 87": [0.11, -0.77, -0.07], "Si 88": [0.42, 0.03, -0.03], "Si 89": [0.25, -0.2, 0.16], "Si 90": [1.6, 3.21, 4.85], "Si 91": [0.33, -0.47, -0.18], "O 92": [-0.33, 0.63, -0.19], "O 93": [-0.21, 0.23, -0.06], "O 94": [1.78, 2.62, 4.03], "O 95": [0.41, -0.64, -0.54], "O 96": [-0.03, 0.13, 0.44], "O 97": [-1.01, 0.24, 0.0], "O 98": [0.09, 0.27, 0.13], "O 99": [0.56, -0.19, -0.36], "O 100": [0.68, 0.09, 0.06], "O 101": [1.13, -3.16, -0.66], "O 102": [1.41, 4.0, 4.93], "O 103": [0.4, -0.14, -0.11], "H 104": [-0.63, 0.77, 0.2], "Cl 105": [0.51, 0.09, 0.34], "H 106": [2.79, 3.68, 5.11], "H 107": [-1.2, 0.71, -0.08], "H 108": [0.6, -0.33, -0.52], "H 109": [0.96, -2.4, -0.37], "Cl 110": [2.44, 1.43, 1.86], "H 111": [0.29, 1.05, -0.1], "H 112": [-1.07, 0.14, 0.47], "H 113": [0.75, -1.88, -0.33], "H 114": [-0.31, 0.7, 0.08], "H 115": [1.84, -4.88, -0.94]}}, "run_times": ["r²SCAN relaxation in VASP (116 atoms): 390 s on 32 vCPUs (AMD EPYC).", "single point in VASP (r²SCAN), 8 runs (111 to 116 atoms): 77 to 1,965 s each on 32 vCPUs (AMD EPYC, Intel Xeon).", "single points of a free atom or molecule in VASP, in several spin states (r²SCAN), 5 runs (3 to 5 atoms): 34 to 87 s each on 16 vCPUs (AMD EPYC, Intel Xeon).", "a leg of a r²SCAN trajectory in VASP, 28 runs (116 atoms): 657 to 5,024 s each on 32 vCPUs (AMD EPYC, Intel Xeon).", "single points in VASP (r²SCAN, r²SCAN+rVV10, PBEsol, RPBE), 2 runs (112 to 116 atoms): 110 to 1,570 s each on 32 vCPUs (Intel Xeon).", "single points of a free atom or molecule in VASP, in several spin states (r²SCAN, r²SCAN+rVV10, PBEsol, RPBE) (4 atoms): 115 s on 16 vCPUs (AMD EPYC).", "r²SCAN single point in VASP, with Bader's charges by critic2 (116 atoms): 151 s on 32 vCPUs (Intel Xeon).", "single points in VASP (r²SCAN, HSE06), 2 runs (112 to 116 atoms): 402 to 1,873 s each on 32 vCPUs (AMD EPYC).", "single points of a free atom or molecule in VASP, in several spin states (r²SCAN, HSE06) (4 atoms): 94 s on 16 vCPUs (AMD EPYC)."]}